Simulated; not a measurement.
{"formula": "MgB4O7", "space_group": "Cmcm", "property": "Bader charges", "method": {"name": "r²SCAN, with Bader's analysis of the density", "program": "our DFT code", "known_error": "In our tests on over 100 crystals, our DFT code's and VASP's mean charges of an element differed by 0.01 e in the median, and by about 0.3 e at most, in perchlorates, where our DFT code's match a calculation with all the electrons."}, "notes": ["A Bader charge is not an oxidation state: in a salt it's usually smaller, and in an alloy it also counts how the atoms share the space.", "Our own script averages the atoms' charges, and gives any maximum of the density on a bond between two like atoms of a non-metal or metalloid to those atoms.", "The remaining notes are on the crystal's structure and ground state.", "The gap in r²SCAN is typically 20 to 30% too narrow, by our tests."], "structure": {"cell": {"a": 10.817, "b": 6.512, "c": 5.138}, "sites": [["Mg", "4c", 0, 0.2305, 0.25], ["B", "8e", 0.2968, 0, 0], ["B", "8g", 0.1174, 0.8045, 0.25], ["O", "4c", 0, 0.9181, 0.25], ["O", "8g", 0.219, 0.9761, 0.25], ["O", "16h", 0.1282, 0.3181, 0.5202]], "relaxed_in": "r²SCAN", "starting_structure": "a calculated one from the Alexandria database"}, "values": {"mean_charges_e": {"Mg": 1.78, "B": 2.44, "O": -1.65}, "mean_basin_volumes_Å3": {"Mg": 4.9, "B": 1.2, "O": 11.6}}, "ground_state": {"method": "r²SCAN", "program": "our DFT code", "energy_above_hull_meV_per_atom": 21, "magnetic_order": "none"}, "notes_on_the_results": {"notes": ["The remaining notes are on the crystal's structure and ground state.", "The crystal lies 21 meV per atom above another structure of this formula, one from the Materials Project in space group Pbca."]}, "run_times": {"this_property": ["Our DFT code, r²SCAN single point with Bader charges (24 atoms, 216 k-points): 37 s on 4 vCPUs (AMD EPYC)."]}}